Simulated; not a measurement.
{"formula": "HfAlB4", "space_group": "Immm", "property": "electric field gradients and quadrupole couplings", "method": {"name": "r²SCAN", "program": "dft", "known_error": "In our tests on 74 crystals, 83 quadrupole couplings of various elements lay typically 10% from the measured ones, and within 25% four times in five, though small ones can be far off."}, "notes": ["The gradients are for atoms at rest. Vzz is the tensor's principal value of largest size. A coupling is the size of eQVzz/h, for the isotope's tabulated quadrupole moment Q (Stone, IAEA, INDC(NDS)-0833, 2021).", "Spin–orbit coupling is left out, which can move the gradients at and beside Hf. In our tests it moved some heavy elements' by next to nothing, and Bi's in Bi₂Se₃ by over half."], "caution": "Some of these results are doubtful; see the notes after them.", "structure": {"cell": {"a": 3.069, "b": 5.22, "c": 7.021}, "sites": [["Hf", "2a", 0, 0, 0], ["Al", "2c", 0.5, 0.5, 0], ["B", "8l", 0, 0.3329, 0.251]], "relaxed_in": "r²SCAN", "starting_structure": "a calculated one from the Alexandria database"}, "values": {"sites": {"Hf": {"Vzz_1e21_V_per_m2": 7.74, "asymmetry": 0.41, "isotope": "177Hf", "quadrupole_coupling_size_MHz": 631, "highest_NQR_line_MHz": 133}, "Al": {"Vzz_1e21_V_per_m2": 1.86, "asymmetry": 0.87, "Vzz_axis": "along c", "isotope": "27Al", "quadrupole_coupling_size_MHz": 6.58, "highest_NQR_line_MHz": 1.78}, "B": {"Vzz_1e21_V_per_m2": 1.12, "asymmetry": 0.26, "isotope": "11B", "quadrupole_coupling_size_MHz": 1.1, "highest_NQR_line_MHz": 0.554}}}, "ground_state": {"method": "r²SCAN", "program": "dft", "energy_above_hull_meV_per_atom": 93, "magnetic_order": "none"}, "notes_on_the_results": {"notes": ["By Löwdin's projections, Al's p orbital along the axis of Vzz holds 0.39 electrons, and the two across it 0.52 each on average. These counts move charge from anions to cations, so they compare only between sites with like neighbours, and to about 0.03 electron. In our tests an imbalance of under 0.2 electron followed the gradient poorly.", "At Hf and B, a coarser mesh of k-points may change the gradient by up to a quarter, or by 0.04 × 10²¹ V/m² where it is small.", "Where the asymmetry is near 1, Vzz's sign and axis say little."]}, "run_times": {"this_property": ["r²SCAN single point with electric field gradients (6 atoms, 6,912 k-points): 9 s on 16 vCPUs (AMD EPYC).", "r²SCAN single point with electric field gradients (6 atoms, 3,600 k-points): 34 s on 4 vCPUs (Intel Xeon).", "r²SCAN single point (6 atoms, 1,536 k-points): 23 s on 4 vCPUs (Intel Xeon).", "Together these used 6.2 vCPU-minutes."]}}